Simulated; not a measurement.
{"step": "CH2NC(CH3)NC* → CHNC(CH3)NC* + H*", "face": "Rh(111)", "about": "Part of a network of reactions for the thermal atomic layer deposition of Rh on itself. The slab was cut from the crystal at rev-vdW-DF2's lattice (a = 3.811 Å), and is 6.6 Å thick, with its lowest 50% of atoms held. In rev-vdW-DF2's tests of this slab with Cl, CO and an adatom, a finer k-mesh than the energies' moved an energy of adsorption by up to 0.01 eV (0.6%), a wider cell (where the site was the same) by 0.04 eV (2.1%), and more held layers by 0.06 eV (3.0%), where the percentages are of those energies' mean size. The clean slab has no moment in rev-vdW-DF2, but r²SCAN+rVV10 has a magnetic state that is 3 meV an atom lower, which isn't used.", "method": "Plane-wave PAW DFT in our DFT code. rev-vdW-DF2 made the structures and vibrations, from starts that learned potentials proposed, and r²SCAN+rVV10, optB88-vdW and RPBE are single points on those structures. optB88-vdW is close kin to rev-vdW-DF2, so their agreement shows little, and RPBE has no dispersion, so it binds large fragments too weakly. A star marks what is adsorbed. Each fragment is alone in its cell on a clean face, where a film that grows is crowded and rough. Energies are electronic, with no zero-point energy unless they say so. The slab is Rh64, with its lowest 32 atoms held, in a cell of 1.01 nm² by 25 Å, with a dipole correction. Its k-mesh is 2×2 shifted for structures and 3×3 shifted for energies, which are extrapolated from a Gaussian smearing of 0.2 eV. Each energy had a search for lower electronic states. rev-vdW-DF2's also tested for a magnet, and the other methods have spin only where it found one. Wavenumbers are with the slab held still, so by the reduced mass the stretch of a bond to one of its atoms is too low, by up to about half where that atom is much the lighter. Reactants and products are each at their lowest found, and apart, from runs that aren't among those timed here. Atoms count as bonded within 1.22 times the sum of their covalent radii plus 0.1 Å, and hollows of different stacking aren't told apart.", "search": "The learned potential PET-MAD began 18 scans and 40 guesses with the bonds half made, and refined the lowest, which it also tried at 24 other places. Another learned potential climbed from 32 copies of the lowest tops. DFT tried 3 of the lowest paths, and a lower one may exist. Moves between sites and conformers are taken to be faster than the step. One calculator jumped between all these structures, which is the likely cause of any warning on its trajectory's energy.", "known_errors": ["Against 15 barriers of small molecules on Ru, Rh, Ir and NiAl, derived from measurements (three are those of functionals that match molecular beams, one of them RPBE), the mean absolute error was 0.41 eV (46% of the mean size) in rev-vdW-DF2, 0.50 (55%) in r²SCAN+rVV10, 0.35 (39%) in optB88-vdW and 0.16 (18%) in RPBE. On average rev-vdW-DF2 put the 7 from the gas 0.56 eV (77%) too low, the 5 splittings on the surface 0.29 eV (31%) too low and the 3 recombinations 0.28 eV (22%) too high. In rev-vdW-DF2, 29 differences between them of over 0.2 eV (0.87 on average) were 58% off, and 86% had the right sign. So rev-vdW-DF2 missed our pass mark (0.2 eV and 25%, with differences under 50% off and 85% right in sign). RPBE met it. Trends between faces are barely tested. No measured case had a halogen, a precursor or a large ligand, or was on Mo or a silicide.", "A random 162 steps were searched again on PET-MAD alone, about three times as hard and from another seed. In rev-vdW-DF2 its top was over 0.1 eV lower (about 14% of a typical barrier) in 24, and that much higher in 11. Only 10 of the lower ones were converged saddles that lead to the products, and those were at most 0.5 eV lower.", "As a test of the program alone, VASP made r²SCAN+rVV10 single points on the same structures for 1099 steps of smaller fragments without spin. Its barriers differed from our DFT code's by a mean 0.004 eV (0.6% of their mean size), and by at most 0.03."], "outcome": "The top is a saddle that was converged on DFT's forces, with a negative curvature along its mode. DFT relaxations from its two sides gave the structures before and after it. Those could stop at 0.05 eV/Å, so either may be a shelf and no true minimum.", "top_above_the_reactants_eV": {"rev-vdW-DF2": 0.37, "r²SCAN+rVV10": 0.35, "optB88-vdW": 0.47, "RPBE": 0.47, "range": "0.12 eV, 29% of their mean size (0.12 eV without RPBE)"}, "reaction_energy_eV": {"rev-vdW-DF2": -0.3, "r²SCAN+rVV10": -0.35, "optB88-vdW": -0.19, "RPBE": -0.19, "range": "0.16 eV, 62% of their mean size (0.16 eV without RPBE)", "signs": "agree"}, "rates": {"about": "By transition-state theory, at kT/h over the highest in free energy of the top and the two sides, with no tunnelling, diffusion or count of equivalent paths. Where two fragments meet, a constant is per site, and is to be multiplied by both coverages. The adsorbate's atoms vibrate harmonically on a rigid slab, with imaginary modes and those under 50 cm⁻¹ raised to that, which understates the entropy of what is loosely bound.", "°C": [200, 300, 400], "forward": {"rev-vdW-DF2_zero_point_change_to_the_top_eV": -0.14, "rev-vdW-DF2_prefactor_over_the_top_at_300_°C_per_s": "7.0e+12", "log10_rate_constant_per_s": {"rev-vdW-DF2": [10.3, 10.8, 11.2], "r²SCAN+rVV10": [10.6, 11.0, 11.4], "optB88-vdW": [9.3, 9.9, 10.4], "RPBE": [9.3, 10.0, 10.4], "range": [1.3, 1.1, 1.0], "range_without_RPBE": [1.3, 1.1, 1.0]}}, "backward": {"rev-vdW-DF2_zero_point_change_to_the_top_eV": 0.0, "rev-vdW-DF2_prefactor_over_the_top_at_300_°C_per_s": "9.2e+12", "log10_rate_constant_per_s": {"rev-vdW-DF2": [5.8, 7.1, 8.0], "r²SCAN+rVV10": [5.5, 6.8, 7.8], "optB88-vdW": [5.8, 7.1, 8.0], "RPBE": [5.9, 7.1, 8.0], "range": [0.4, 0.3, 0.2], "range_without_RPBE": [0.3, 0.3, 0.2]}}}, "in_rev-vdW-DF2": {"apart": {"CH2NC(CH3)NC*": "C to 3 Rh; N to 1 Rh; C to 1 Rh", "CHNC(CH3)NC*": "C to 3 Rh; N to 1 Rh; C to 2 Rh", "H*": "H to 3 Rh"}, "along_the_path": {"before": {"eV_against_the_top_on_the_structures_mesh": -0.35, "parting_C9–H10_Å": 1.1, "bonded": "C to 3 Rh; N to 1 Rh; C to 1 Rh"}, "top": {"eV_against_the_top_on_the_structures_mesh": 0.0, "parting_C9–H10_Å": 1.5, "bonded": "C to 3 Rh; N to 1 Rh; C to 2 Rh; H to 1 Rh"}, "after": {"eV_against_the_top_on_the_structures_mesh": -0.69, "parting_C9–H10_Å": 3.02, "bonded": "C to 3 Rh; N to 1 Rh; C to 2 Rh; H to 3 Rh"}}, "at_the_top": {"bonds_to_the_slab_Å": {"C1–Rh(s)": [1.99, 1.99, 2.09], "N8–Rh(s)": [1.99], "C9–Rh(s)": [2.11, 2.16], "H10–Rh(s)": [1.63]}, "own_bonds_Å": {"C1–N2": 1.32, "N2–C3": 1.33, "C3–C4": 1.49, "C3–N8": 1.35, "N8–C9": 1.37}, "bader_charge_e": -0.52, "bader_charges_e": {"C1": 0.25, "N2": -1.14, "C3": 1.01, "C4": 0.04, "N8": -1.13, "C9": 0.26}, "work_function_eV": {"clean": 5.43, "with_it": 4.58}, "d_band_centre_of_the_bonded_atoms_when_clean_eV": -1.77, "largest_move_of_a_slab_atom_Å": 0.15, "wavenumbers_cm-1": "764i 66 81 152 211 224 263 314 329 426 471 504 568 602 623 675 834 915 980 1012 1167 1180 1252 1335 1359 1422 1427 1443 1837 2945 2959 2996 3068", "structure_Å": "C1 0.00 0.00 1.33; N2 -0.23 -0.09 2.63; C3 -1.36 -0.72 2.96; C4 -1.80 -0.92 4.37; H5 -1.95 -1.99 4.58; H6 -2.75 -0.40 4.56; H7 -1.04 -0.52 5.05; N8 -2.10 -1.16 1.92; C9 -3.28 -1.85 1.77; H10 -3.00 -3.33 1.76; H11 -3.95 -1.95 2.64; Rh(s) 1.29 -0.86 0.09; Rh(s) -0.10 1.54 0.08; Rh(s) -1.45 -0.84 0.08; Rh(s) -4.18 -0.88 0.12; Rh(s) -2.85 -3.21 0.14"}}, "run_times": ["a search for a fragment's poses with the learned potential PET-MAD (75 atoms): 655 s on 16 vCPUs (AMD EPYC).", "a search for a step's saddles with the learned potential PET-MAD (75 atoms): 893 s on 16 vCPUs (AMD EPYC).", "rev-vdW-DF2 search for a saddle and its ends in our DFT code, with the learned potential PET-MAD choosing the steps (75 atoms): 568 s on 16 vCPUs (AMD EPYC).", "rev-vdW-DF2 relaxation of a slab in our DFT code (64 atoms): 27 s on 16 vCPUs (AMD EPYC).", "rev-vdW-DF2 single point on a slab in our DFT code, with a search for lower electronic states, 3 runs (64 to 75 atoms): 18 to 377 s each on 16 vCPUs (AMD EPYC).", "r²SCAN+rVV10 single point on a slab in our DFT code, with a search for lower electronic states, 2 runs (64 to 75 atoms): 101 to 147 s each on 16 vCPUs (AMD EPYC).", "optB88-vdW single point on a slab in our DFT code, with a search for lower electronic states, 2 runs (64 to 75 atoms): 40 to 47 s each on 16 vCPUs (AMD EPYC).", "RPBE single point on a slab in our DFT code, with a search for lower electronic states, 2 runs (64 to 75 atoms): 29 to 42 s each on 16 vCPUs (AMD EPYC).", "searches for saddles and their ends with a learned potential, and not DFT (75 atoms): 10 s on one shared H100.", "rev-vdW-DF2 force constants of an adsorbate by finite differences in our DFT code, 2 runs (75 atoms): 396 to 1,449 s each on 16 vCPUs (AMD EPYC, Intel Xeon)."]}